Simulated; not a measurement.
{"series": "Ions by the loss of Cl from SiCl₄₋ₙBrₙ, in the gas", "what_changes": "the number of Cl ligands that Br replaces, n", "about": "These values are gathered from the members' own records, and the series may have further members that aren't given here. A pair of members is compared in the methods that have both. The methods disagree on it if two put it in opposite orders, each by more than any stated margin, and it's otherwise too close to tell if one is within that margin. Signs are counted likewise. A percentage is null where the mean size is within the margin. Agreement between methods doesn't show that they're right.", "quantities": [{"quantity": "the threshold at 0 K of dissociative attachment, with the electron on what is lost, in eV", "methods_and_checks": ["A threshold is the least energy that an electron has to bring for the parts at rest, with no barrier or resonance calculated, and a negative one means that the step gives out energy. Single points in PySCF, in a triple-zeta basis with diffuse functions (quadruple zeta for CCSD(T)), on ωB97X-D3(BJ) structures, with a shared spin–orbit shift and, unless the value is vertical, zero-point energy. A member may never have been made. Each ion has the lowest form that any start reached. Other isomers weren't searched for, and may lie lower. Thresholds of attachment aren't checked against measurements."], "members": [{"member": "e⁻ + SiCl4 → SiCl3 + Cl⁻", "ωB97M-V": 1.15, "PBE0-D3(BJ)": 1.03, "r²SCAN-D4": 0.96, "B2GP-PLYP-D3(BJ)": 1.08, "CCSD(T)": 1.16}, {"member": "e⁻ + SiCl3Br → SiCl2Br + Cl⁻", "ωB97M-V": 1.09, "PBE0-D3(BJ)": 0.97, "r²SCAN-D4": 0.9, "B2GP-PLYP-D3(BJ)": 1.02, "CCSD(T)": 1.1}, {"member": "e⁻ + SiCl2Br2 → SiClBr2 + Cl⁻", "ωB97M-V": 1.03, "PBE0-D3(BJ)": 0.91, "r²SCAN-D4": 0.84, "B2GP-PLYP-D3(BJ)": 0.97, "CCSD(T)": 1.03}, {"member": "e⁻ + SiClBr3 → SiBr3 + Cl⁻", "ωB97M-V": 0.98, "PBE0-D3(BJ)": 0.86, "r²SCAN-D4": 0.78, "B2GP-PLYP-D3(BJ)": 0.91, "CCSD(T)": 0.97}], "agreement": {"margin": 0.05, "all methods": {"on_each_member's_sign": {"agree": 4, "disagree": 0}, "on_each_pair's_order": {"agree": 4, "disagree": 0, "too_close_to_tell": 2}}, "PBE0-D3(BJ) against ωB97M-V": {"on_each_member's_sign": {"agree": 4, "disagree": 0}, "on_each_pair's_order": {"agree": 5, "disagree": 0, "too_close_to_tell": 1}, "mean_difference": -0.12, "mean_absolute_difference_as_percent_of_the_mean_size": 11.3, "mean_absolute_difference_in_changes_between_members_as_percent_of_their_mean_size": 0.0}, "r²SCAN-D4 against ωB97M-V": {"on_each_member's_sign": {"agree": 4, "disagree": 0}, "on_each_pair's_order": {"agree": 5, "disagree": 0, "too_close_to_tell": 1}, "mean_difference": -0.193, "mean_absolute_difference_as_percent_of_the_mean_size": 18.1, "mean_absolute_difference_in_changes_between_members_as_percent_of_their_mean_size": 5.3}, "B2GP-PLYP-D3(BJ) against ωB97M-V": {"on_each_member's_sign": {"agree": 4, "disagree": 0}, "on_each_pair's_order": {"agree": 4, "disagree": 0, "too_close_to_tell": 2}, "mean_difference": -0.0675, "mean_absolute_difference_as_percent_of_the_mean_size": 6.4, "mean_absolute_difference_in_changes_between_members_as_percent_of_their_mean_size": 5.3}, "CCSD(T) against ωB97M-V": {"on_each_member's_sign": {"agree": 4, "disagree": 0}, "on_each_pair's_order": {"agree": 5, "disagree": 0, "too_close_to_tell": 1}, "mean_difference": 0.0025, "mean_absolute_difference_as_percent_of_the_mean_size": 0.7, "mean_absolute_difference_in_changes_between_members_as_percent_of_their_mean_size": 12.3}}}, {"quantity": "the threshold at 0 K of dissociative ionisation, in eV", "methods_and_checks": ["A threshold is the least energy that an electron has to bring for the parts at rest, with no barrier or resonance calculated, and a negative one means that the step gives out energy. Single points in PySCF, in a triple-zeta basis with diffuse functions (quadruple zeta for CCSD(T)), on ωB97X-D3(BJ) structures, with a shared spin–orbit shift and, unless the value is vertical, zero-point energy. A member may never have been made. Each ion has the lowest form that any start reached. Other isomers weren't searched for, and may lie lower. The check that follows covers only the members that are marked as within it. On 16 measured thresholds of dissociative ionisation (of halomethanes, three hydrides and three carbonyls), ωB97M-V is off by a mean of 0.25 eV (2.1%), which passes the limit of 3% that was set beforehand, as do its trends."], "members": [{"member": "e⁻ + SiCl4 → SiCl3⁺ + Cl + 2 e⁻", "ωB97M-V": 12.49, "PBE0-D3(BJ)": 12.5, "r²SCAN-D4": 12.51, "B2GP-PLYP-D3(BJ)": 12.43, "CCSD(T)": 12.52}, {"member": "e⁻ + SiCl3Br → SiCl2Br⁺ + Cl + 2 e⁻", "ωB97M-V": 12.35, "PBE0-D3(BJ)": 12.35, "r²SCAN-D4": 12.35, "B2GP-PLYP-D3(BJ)": 12.27, "CCSD(T)": 12.36}, {"member": "e⁻ + SiCl2Br2 → SiClBr2⁺ + Cl + 2 e⁻", "ωB97M-V": 12.22, "PBE0-D3(BJ)": 12.2, "r²SCAN-D4": 12.2, "B2GP-PLYP-D3(BJ)": 12.12, "CCSD(T)": 12.21}, {"member": "e⁻ + SiClBr3 → SiBr3⁺ + Cl + 2 e⁻", "ωB97M-V": 12.1, "PBE0-D3(BJ)": 12.06, "r²SCAN-D4": 12.06, "B2GP-PLYP-D3(BJ)": 11.99, "CCSD(T)": 12.08}], "agreement": {"margin": 0.05, "all methods": {"on_each_member's_sign": {"agree": 4, "disagree": 0}, "on_each_pair's_order": {"agree": 6, "disagree": 0}}, "PBE0-D3(BJ) against ωB97M-V": {"on_each_member's_sign": {"agree": 4, "disagree": 0}, "on_each_pair's_order": {"agree": 6, "disagree": 0}, "mean_difference": -0.0125, "mean_absolute_difference_as_percent_of_the_mean_size": 0.1, "mean_absolute_difference_in_changes_between_members_as_percent_of_their_mean_size": 13.1}, "r²SCAN-D4 against ωB97M-V": {"on_each_member's_sign": {"agree": 4, "disagree": 0}, "on_each_pair's_order": {"agree": 6, "disagree": 0}, "mean_difference": -0.01, "mean_absolute_difference_as_percent_of_the_mean_size": 0.2, "mean_absolute_difference_in_changes_between_members_as_percent_of_their_mean_size": 15.4}, "B2GP-PLYP-D3(BJ) against ωB97M-V": {"on_each_member's_sign": {"agree": 4, "disagree": 0}, "on_each_pair's_order": {"agree": 6, "disagree": 0}, "mean_difference": -0.0875, "mean_absolute_difference_as_percent_of_the_mean_size": 0.7, "mean_absolute_difference_in_changes_between_members_as_percent_of_their_mean_size": 13.1}, "CCSD(T) against ωB97M-V": {"on_each_member's_sign": {"agree": 4, "disagree": 0}, "on_each_pair's_order": {"agree": 6, "disagree": 0}, "mean_difference": 0.0025, "mean_absolute_difference_as_percent_of_the_mean_size": 0.1, "mean_absolute_difference_in_changes_between_members_as_percent_of_their_mean_size": 13.1}}}, {"quantity": "the threshold at 0 K of dissociative attachment, with the electron on what remains, in eV", "methods_and_checks": ["A threshold is the least energy that an electron has to bring for the parts at rest, with no barrier or resonance calculated, and a negative one means that the step gives out energy. Single points in PySCF, in a triple-zeta basis with diffuse functions (quadruple zeta for CCSD(T)), on ωB97X-D3(BJ) structures, with a shared spin–orbit shift and, unless the value is vertical, zero-point energy. A member may never have been made. Each ion has the lowest form that any start reached. Other isomers weren't searched for, and may lie lower. Thresholds of attachment aren't checked against measurements."], "members": [{"member": "e⁻ + SiCl4 → SiCl3⁻ + Cl", "ωB97M-V": 1.71, "PBE0-D3(BJ)": 1.76, "r²SCAN-D4": 1.84, "B2GP-PLYP-D3(BJ)": 1.75, "CCSD(T)": 1.77}, {"member": "e⁻ + SiCl3Br → SiCl2Br⁻ + Cl", "ωB97M-V": 1.58, "PBE0-D3(BJ)": 1.62, "r²SCAN-D4": 1.7, "B2GP-PLYP-D3(BJ)": 1.61, "CCSD(T)": 1.62}, {"member": "e⁻ + SiCl2Br2 → SiClBr2⁻ + Cl", "ωB97M-V": 1.47, "PBE0-D3(BJ)": 1.5, "r²SCAN-D4": 1.57, "B2GP-PLYP-D3(BJ)": 1.49, "CCSD(T)": 1.49}, {"member": "e⁻ + SiClBr3 → SiBr3⁻ + Cl", "ωB97M-V": 1.35, "PBE0-D3(BJ)": 1.39, "r²SCAN-D4": 1.45, "B2GP-PLYP-D3(BJ)": 1.37, "CCSD(T)": 1.37}], "agreement": {"margin": 0.05, "all methods": {"on_each_member's_sign": {"agree": 4, "disagree": 0}, "on_each_pair's_order": {"agree": 6, "disagree": 0}}, "PBE0-D3(BJ) against ωB97M-V": {"on_each_member's_sign": {"agree": 4, "disagree": 0}, "on_each_pair's_order": {"agree": 6, "disagree": 0}, "mean_difference": 0.04, "mean_absolute_difference_as_percent_of_the_mean_size": 2.6, "mean_absolute_difference_in_changes_between_members_as_percent_of_their_mean_size": 5.0}, "r²SCAN-D4 against ωB97M-V": {"on_each_member's_sign": {"agree": 4, "disagree": 0}, "on_each_pair's_order": {"agree": 6, "disagree": 0}, "mean_difference": 0.112, "mean_absolute_difference_as_percent_of_the_mean_size": 7.4, "mean_absolute_difference_in_changes_between_members_as_percent_of_their_mean_size": 9.2}, "B2GP-PLYP-D3(BJ) against ωB97M-V": {"on_each_member's_sign": {"agree": 4, "disagree": 0}, "on_each_pair's_order": {"agree": 6, "disagree": 0}, "mean_difference": 0.0275, "mean_absolute_difference_as_percent_of_the_mean_size": 1.8, "mean_absolute_difference_in_changes_between_members_as_percent_of_their_mean_size": 5.9}, "CCSD(T) against ωB97M-V": {"on_each_member's_sign": {"agree": 4, "disagree": 0}, "on_each_pair's_order": {"agree": 6, "disagree": 0}, "mean_difference": 0.035, "mean_absolute_difference_as_percent_of_the_mean_size": 2.3, "mean_absolute_difference_in_changes_between_members_as_percent_of_their_mean_size": 11.8}}}]}